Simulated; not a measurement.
{"subject": "A step of wet etching: the Hf–O bond of Hf(OH)₃–OHf(OH)₃, attacked in water by H₃PO₄, with 4 further water molecules", "context": "The cluster is a free molecule that stands for one site of HfO₂, with no lattice to hold it. A metal starts with at most four neighbours here, fewer than it has in many solids, and so may react far more easily than its film. Its levels include its uptake of water, which is taken to be fast, so they aren't like for like with a nonmetal's. It can take up only the case's own few waters, which it shares with any second metal, so it may still have too few. The etchant is met in hot phosphoric acid. Clusters and etchants are crossed systematically, so this needn't be a workable etch, and one step's rate isn't a film's etch rate.", "cluster_smiles": "[OH][Hf]([OH])([OH])[O:2][Hf:1]([OH])([OH])[OH]", "etchant_smiles": "[OH:3]P(O)(O)=O", "numbered_atoms": "1 is the centre, 2 leaves it, and 3 or an atom like it attacks. Protons on N, O, S and halogens are free to move, so the names are of the starting forms.", "total_charge": 0, "method": {"search": "A learned potential (OrbMol-v2), with a correction for the solvent that we fitted to DFT, searched at random for the complexes, intermediates and saddles, with protons passing directly or by way of the other molecules. It kept only paths on which the named etchant breaks the named bond, though a water may bind the centre too, and which leave the cluster's other bonds whole. So an attack by another of the molecules, on another bond or on a capping group may be faster. It also left out structures with a further bridge to a metal, which can be much lower. Most of that search ran on a quicker network that we taught to copy the potential, which then refined the lowest. A second search tried more of the waters on each metal, and other ways of sharing them and their protons, at the minima and saddles of the likelier paths, and a third did so again at those that then seemed to decide the barrier. DFT converged those that seemed clearly lower, and ωB97M-V chose among them. B3LYP-D4 binds each of a metal's ligands about 10 kJ/mol more weakly than ωB97M-V. That, and its liking for H₃O⁺, were then allowed for in choosing those forms, the paths and the side wells. All structures are closed shells, so no path by way of radicals, or of the solid's own electrons and holes, was searched.", "structures_and_vibrations": "B3LYP-D4 in PySCF, in a C-PCM continuum of water with SMD's radii (but at least 2 Å for metals), then converged the lowest candidates, followed each saddle downhill to both its ends by relaxations in short steps, and gave the vibrations, by differences of its forces. Its basis is def2-SVP on H to F, and def2-TZVP on heavier atoms without the main groups' f functions, with diffuse functions on N, chalcogens and halogens. Every structure, vibration and energy here is from DFT or beyond. ", "energies": "Final energies are single points by PySCF, in the def2-TZVPD basis with density fitting, in SMD's continuum of water at 25 °C, with SMD18's radii for Br and I and at least 2 Å for each metal. Elements past Kr have def2's scalar-relativistic core potentials, and there is no other relativity, no spin–orbit coupling and no counterpoise correction. The second continuum is C-PCM, with 1.2 times the van der Waals radii (1.32 Å for H, and at least 2.4 Å for metals) and no surface tensions. The values in a vacuum are on the same structures. There most ions with two or more negative charges don't bind their last electrons, which only the basis holds in. CCSD(T) is a composite estimate of its basis limit in a vacuum, with ωB97M-V's solvation energy added: Hartree–Fock in quadruple zeta, MP2's correlation extrapolated from triple and quadruple zeta (both by PySCF), and Psi4's DLPNO-CCSD(T) less its local MP2 in triple zeta, with its normal cut-offs, but for a tight one on pairs and looser ones on triples. The bases are jun-cc-pV(n+d)Z for H, B to F and Al to Cl, cc-pwCVnZ for the d block, and aug-cc-pwCVnZ less its highest diffuse shell for the heavier p block, with core potentials from Cu on. The d block's outer cores and the heavier p block's d shells are correlated, and other cores are frozen. On 14 small reactions of ours, the local approximation was 0.014 eV (0.6% of their mean size) from canonical CCSD(T) on average, and at most 0.04 eV (3%), and bound every complex a little too weakly.", "charges_and_bond_orders": "Charges, Wiberg's bond orders (both in intrinsic atomic orbitals) and frontier levels are ωB97M-V's in SMD. Atoms are numbered by their lines in that point's own structure, and angles are in degrees.", "free_energies": "A free energy adds to each method's energy the zero-point and thermal terms of a rigid rotor and harmonic oscillator, with Grimme's free-rotor entropy for soft modes, at 1 mol/L. Each state is the lowest arrangement that was found for it, with no symmetry number or entropy of conformers, so values are for one bond. Changes of conformer and of hydrogen bonds, the moves of protons away from an intermediate's centre or within the reactants' and products' complexes, and a metal's uptake of water are all taken to be fast.", "barriers_and_rates": "The barrier is the largest rise in free energy along the path, from the separate reactants, their complex, or any intermediate that is reached before that rise's top. B3LYP-D4, with estimated thermal terms, judges which minima off the path are so reached. But where such a minimum seemed deep enough to raise the barrier, and its way in lay within about 30 kJ/mol of that top, ωB97M-V at 25 °C settles it for all methods. Every method's barrier is along the path that is lowest by ωB97M-V, which needn't be its own lowest. Rates are Eyring's, with no tunnelling or recrossing. The continuum is that of pure water at 25 °C at every temperature, which is a rough stand-in for a hot or concentrated bath, and its own entropy is counted in the energy. Bringing molecules together costs a gas's entropy here, so a barrier from the separate reactants probably grows too fast with temperature, by roughly 15 kJ/mol in 100 K, and these rates give no reliable activation energy."}, "known_errors": "These calculations missed their check against measurements, in every method. On 31 measured rates of molecules in water, ωB97M-V's barriers are 13 kJ/mol (17%) off on average, which is over a hundredfold in rate. It orders 49 of 53 clearly different pairs of molecules' rates rightly, but its differences are about as far off as the measured ones are large. Against 19 etch rates of Si, Ge and their compounds, each taken as one site's barrier, it's 27 kJ/mol (30%) off, and orders only 16 of 21 clear pairs rightly, so it doesn't predict selectivities. Its 22 activation energies are 30 kJ/mol (51%) too low on average. No molecule tested an oxidation, fluoride's attack on Si, or any bond of Si or Ge but Si–O, and nothing tested HfO₂, ZrO₂, a low-k film or any III–V compound but AlN. For metals, ωB97M-V's barriers are 15 kJ/mol (29%) too low on average for eight exchanges on dissolved Al and Ga. Against nine etch rates of metals' oxides they are 44 (54%) too low, and order only 8 of 14 clear pairs rightly. In our own tests, three new searches in place of the one, with an earlier and less thorough way of following them up, moved 102 barriers by 4 kJ/mol (6%) on average, 13 of them by over 10, and by at most 26. Converging and vibrating the structures again in a triple-zeta basis on every atom moved 21 smaller cases' barriers by 1.2 kJ/mol (1.4%) on average, and by at most 4. The forces leave out the grid's response. Adding it, on a finer grid, moved 34 structures' free energies by 0.3 kJ/mol on average (0.4% of a typical barrier), and by at most 3.", "separate_reactants": {"about": "The zero of every level is the cluster alone at 1 mol/L, and the etchant together with its waters at 1 mol/L, each in the continuum. Its metal has taken up no more water there, so the other levels include any that it then binds.", "cluster": {"centre": "Hf6", "centre's_charge": 1.86, "centre's_neighbours": [{"atoms": "Hf6–O5", "group": "O(Hf), which leaves", "length_ang": 1.968, "bond_order": 0.92, "charge": -0.86, "hydrogen_bonds_accepted": 0}, {"atoms": "Hf6–O7", "group": "OH", "length_ang": 1.984, "bond_order": 0.88, "charge": -0.87, "hydrogen_bonds_accepted": 0, "angle_from_the_leaving_atom": 113}, {"atoms": "Hf6–O8", "group": "OH", "length_ang": 2.009, "bond_order": 0.8, "charge": -0.87, "hydrogen_bonds_accepted": 1, "angle_from_the_leaving_atom": 103}, {"atoms": "Hf6–O9", "group": "OH", "length_ang": 1.998, "bond_order": 0.85, "charge": -0.88, "hydrogen_bonds_accepted": 0, "angle_from_the_leaving_atom": 109}], "highest_filled_eV": -10.87, "lowest_empty_eV": 0.514}, "etchant_with_its_waters": {"molecules": "H₃PO₄ + 4 H₂O", "highest_filled_eV": -11.133}}, "mechanism": "binding first: the metal takes a new group, beside its waters or in place of one, and the bond breaks afterwards", "lowest_path_found": [{"point": "the reactants' complex", "molecules": "Hf₂H₁₅O₁₁⁺ + H₂PO₄⁻", "free_energy_at_25_C_kJ_per_mol": {"ωB97M-V": -151.8, "PBE0-D3(BJ)": -126.2, "r²SCAN-D4": -144.6, "LC-ωPBE-D3(BJ)": -152.3, "ωB97M-V in C-PCM": -191.9}, "energy_without_thermal_terms_by_ωB97M-V_kJ_per_mol": -232.9, "centre": "Hf6", "centre's_charge": 1.74, "centre's_neighbours": [{"atoms": "Hf6–O5", "group": "OH(Hf), which leaves", "length_ang": 2.139, "bond_order": 0.5, "charge": -0.81, "hydrogen_bonds_accepted": 0}, {"atoms": "Hf6–O7", "group": "OH₂", "length_ang": 2.284, "bond_order": 0.35, "charge": -0.72, "hydrogen_bonds_accepted": 0, "angle_from_the_leaving_atom": 86}, {"atoms": "Hf6–O9", "group": "OH", "length_ang": 1.987, "bond_order": 0.91, "charge": -0.83, "hydrogen_bonds_accepted": 0, "angle_from_the_leaving_atom": 163}, {"atoms": "Hf6–O15", "group": "OH₂", "length_ang": 2.268, "bond_order": 0.36, "charge": -0.71, "hydrogen_bonds_accepted": 0, "angle_from_the_leaving_atom": 78}, {"atoms": "Hf6–O16", "group": "OH", "length_ang": 2.045, "bond_order": 0.72, "charge": -0.83, "hydrogen_bonds_accepted": 1, "angle_from_the_leaving_atom": 95}, {"atoms": "Hf6–O18", "group": "OH", "length_ang": 2.05, "bond_order": 0.72, "charge": -0.83, "hydrogen_bonds_accepted": 1, "angle_from_the_leaving_atom": 84}]}, {"point": "saddle 1", "what": "Between the two ends of its descents, Hf6–O14 forms.", "unstable_mode_per_cm": "58i", "that_mode_mostly_changes": ["Hf6–O14"], "free_energy_at_25_C_kJ_per_mol": {"ωB97M-V": -110.3, "PBE0-D3(BJ)": -80.6, "r²SCAN-D4": -100.7, "LC-ωPBE-D3(BJ)": -109.1, "ωB97M-V in C-PCM": -137.4}, "energy_without_thermal_terms_by_ωB97M-V_kJ_per_mol": -196.2, "centre": "Hf6", "centre's_charge": 1.77, "centre's_neighbours": [{"atoms": "Hf6–O5", "group": "OH(Hf), which leaves", "length_ang": 2.113, "bond_order": 0.56, "charge": -0.79, "hydrogen_bonds_accepted": 0}, {"atoms": "Hf6–O7", "group": "OH₂", "length_ang": 2.285, "bond_order": 0.35, "charge": -0.68, "hydrogen_bonds_accepted": 0, "angle_from_the_leaving_atom": 164}, {"atoms": "Hf6–O9", "group": "OH", "length_ang": 2.116, "bond_order": 0.55, "charge": -0.83, "hydrogen_bonds_accepted": 2, "angle_from_the_leaving_atom": 84}, {"atoms": "Hf6–O14", "group": "O(P)", "length_ang": 2.999, "bond_order": 0.09, "charge": -1.05, "hydrogen_bonds_accepted": 2, "angle_from_the_leaving_atom": 62}, {"atoms": "Hf6–O15", "group": "OH", "length_ang": 2.021, "bond_order": 0.79, "charge": -0.8, "hydrogen_bonds_accepted": 1, "angle_from_the_leaving_atom": 89}, {"atoms": "Hf6–O16", "group": "OH₂", "length_ang": 2.303, "bond_order": 0.34, "charge": -0.71, "hydrogen_bonds_accepted": 0, "angle_from_the_leaving_atom": 119}, {"atoms": "Hf6–O18", "group": "OH", "length_ang": 2.007, "bond_order": 0.85, "charge": -0.86, "hydrogen_bonds_accepted": 0, "angle_from_the_leaving_atom": 95}]}, {"point": "intermediate 1", "what": "an intermediate with the bond whole, and a new group other than water on the metal", "molecules": "Hf₂H₁₅PO₁₄ + H₂O", "free_energy_at_25_C_kJ_per_mol": {"ωB97M-V": -166.9, "PBE0-D3(BJ)": -139.5, "r²SCAN-D4": -157.5, "LC-ωPBE-D3(BJ)": -166.5, "ωB97M-V in C-PCM": -199.7}, "energy_without_thermal_terms_by_ωB97M-V_kJ_per_mol": -262.9, "centre": "Hf6", "centre's_charge": 1.73, "centre's_neighbours": [{"atoms": "Hf6–O5", "group": "OH(Hf), which leaves", "length_ang": 2.168, "bond_order": 0.46, "charge": -0.81, "hydrogen_bonds_accepted": 0}, {"atoms": "Hf6–O7", "group": "OH₂", "length_ang": 2.292, "bond_order": 0.33, "charge": -0.74, "hydrogen_bonds_accepted": 0, "angle_from_the_leaving_atom": 83}, {"atoms": "Hf6–O8", "group": "OH", "length_ang": 2.002, "bond_order": 0.87, "charge": -0.86, "hydrogen_bonds_accepted": 0, "angle_from_the_leaving_atom": 93}, {"atoms": "Hf6–O9", "group": "OH", "length_ang": 2.001, "bond_order": 0.88, "charge": -0.85, "hydrogen_bonds_accepted": 0, "angle_from_the_leaving_atom": 166}, {"atoms": "Hf6–O14", "group": "O(P)", "length_ang": 2.074, "bond_order": 0.64, "charge": -0.95, "hydrogen_bonds_accepted": 0, "angle_from_the_leaving_atom": 88}, {"atoms": "Hf6–O18", "group": "OH₂", "length_ang": 2.227, "bond_order": 0.4, "charge": -0.7, "hydrogen_bonds_accepted": 0, "angle_from_the_leaving_atom": 79}]}, {"point": "saddle 2", "what": "Between the two ends of its descents, H29 moves from O12 to O5.", "unstable_mode_per_cm": "622i", "that_mode_mostly_changes": ["O5–H29", "O12–H29"], "free_energy_at_25_C_kJ_per_mol": {"ωB97M-V": -133.3, "PBE0-D3(BJ)": -110.7, "r²SCAN-D4": -130.7, "LC-ωPBE-D3(BJ)": -135.0, "ωB97M-V in C-PCM": -167.5}, "energy_without_thermal_terms_by_ωB97M-V_kJ_per_mol": -210.2, "note": "By ωB97M-V, with the thermal terms, it lies under a neighbouring minimum, and so is no barrier from that side.", "centre": "Hf6", "centre's_charge": 1.73, "centre's_neighbours": [{"atoms": "Hf6–O5", "group": "OH(Hf), which leaves", "length_ang": 2.362, "bond_order": 0.28, "charge": -0.75, "hydrogen_bonds_accepted": 1}, {"atoms": "Hf6–O7", "group": "OH₂", "length_ang": 2.244, "bond_order": 0.38, "charge": -0.72, "hydrogen_bonds_accepted": 0, "angle_from_the_leaving_atom": 80}, {"atoms": "Hf6–O8", "group": "OH", "length_ang": 2.009, "bond_order": 0.87, "charge": -0.86, "hydrogen_bonds_accepted": 0, "angle_from_the_leaving_atom": 179}, {"atoms": "Hf6–O9", "group": "OH", "length_ang": 2.017, "bond_order": 0.82, "charge": -0.88, "hydrogen_bonds_accepted": 0, "angle_from_the_leaving_atom": 84}, {"atoms": "Hf6–O14", "group": "O(P)", "length_ang": 2.086, "bond_order": 0.61, "charge": -0.94, "hydrogen_bonds_accepted": 0, "angle_from_the_leaving_atom": 81}, {"atoms": "Hf6–O15", "group": "OH", "length_ang": 2.085, "bond_order": 0.63, "charge": -0.85, "hydrogen_bonds_accepted": 1, "angle_from_the_leaving_atom": 89}], "other_changing_bonds": [{"atoms": "O5–H29", "length_ang": 1.238, "bond_order": 0.38}, {"atoms": "O12–H29", "length_ang": 1.178, "bond_order": 0.45}]}, {"point": "intermediate 2", "what": "an intermediate with the bond whole, and a new group other than water on the metal", "molecules": "Hf₂H₁₅PO₁₄ + H₂O", "free_energy_at_25_C_kJ_per_mol": {"ωB97M-V": -120.7, "PBE0-D3(BJ)": -96.6, "r²SCAN-D4": -117.8, "LC-ωPBE-D3(BJ)": -118.8, "ωB97M-V in C-PCM": -140.1}, "energy_without_thermal_terms_by_ωB97M-V_kJ_per_mol": -216.5, "centre": "Hf6", "centre's_charge": 1.73, "centre's_neighbours": [{"atoms": "Hf6–O5", "group": "OH₂(Hf), which leaves", "length_ang": 2.407, "bond_order": 0.25, "charge": -0.68, "hydrogen_bonds_accepted": 0}, {"atoms": "Hf6–O7", "group": "OH₂", "length_ang": 2.276, "bond_order": 0.36, "charge": -0.7, "hydrogen_bonds_accepted": 0, "angle_from_the_leaving_atom": 82}, {"atoms": "Hf6–O8", "group": "OH", "length_ang": 2.078, "bond_order": 0.64, "charge": -0.82, "hydrogen_bonds_accepted": 2, "angle_from_the_leaving_atom": 80}, {"atoms": "Hf6–O9", "group": "OH", "length_ang": 1.993, "bond_order": 0.9, "charge": -0.84, "hydrogen_bonds_accepted": 0, "angle_from_the_leaving_atom": 179}, {"atoms": "Hf6–O14", "group": "O(P)", "length_ang": 2.085, "bond_order": 0.6, "charge": -0.96, "hydrogen_bonds_accepted": 0, "angle_from_the_leaving_atom": 86}, {"atoms": "Hf6–O15", "group": "OH", "length_ang": 2.006, "bond_order": 0.84, "charge": -0.87, "hydrogen_bonds_accepted": 0, "angle_from_the_leaving_atom": 83}], "imaginary_modes_counted_as_real_per_cm": ["30i"]}, {"point": "saddle 3", "what": "Between the two ends of its descents, Hf6–O5 breaks.", "unstable_mode_per_cm": "72i", "that_mode_mostly_changes": ["O5–Hf6"], "free_energy_at_25_C_kJ_per_mol": {"ωB97M-V": -115.5, "PBE0-D3(BJ)": -92.2, "r²SCAN-D4": -109.5, "LC-ωPBE-D3(BJ)": -113.9, "ωB97M-V in C-PCM": -141.0}, "energy_without_thermal_terms_by_ωB97M-V_kJ_per_mol": -204.6, "centre": "Hf6", "centre's_charge": 1.79, "centre's_neighbours": [{"atoms": "Hf6–O5", "group": "OH₂(Hf), which leaves", "length_ang": 2.978, "bond_order": 0.08, "charge": -0.69, "hydrogen_bonds_accepted": 0}, {"atoms": "Hf6–O7", "group": "OH₂", "length_ang": 2.277, "bond_order": 0.35, "charge": -0.7, "hydrogen_bonds_accepted": 0, "angle_from_the_leaving_atom": 75}, {"atoms": "Hf6–O8", "group": "OH", "length_ang": 2.034, "bond_order": 0.74, "charge": -0.83, "hydrogen_bonds_accepted": 1, "angle_from_the_leaving_atom": 80}, {"atoms": "Hf6–O9", "group": "OH", "length_ang": 1.974, "bond_order": 0.94, "charge": -0.83, "hydrogen_bonds_accepted": 0, "angle_from_the_leaving_atom": 170}, {"atoms": "Hf6–O14", "group": "O(P)", "length_ang": 2.077, "bond_order": 0.63, "charge": -0.95, "hydrogen_bonds_accepted": 0, "angle_from_the_leaving_atom": 84}, {"atoms": "Hf6–O15", "group": "OH", "length_ang": 2.021, "bond_order": 0.78, "charge": -0.87, "hydrogen_bonds_accepted": 1, "angle_from_the_leaving_atom": 64}]}, {"point": "the products' complex", "molecules": "HfH₈PO₉⁻ + HfH₉O₆⁺", "free_energy_at_25_C_kJ_per_mol": {"ωB97M-V": -149.2, "PBE0-D3(BJ)": -119.7, "r²SCAN-D4": -138.6, "LC-ωPBE-D3(BJ)": -149.3, "ωB97M-V in C-PCM": -181.9}, "energy_without_thermal_terms_by_ωB97M-V_kJ_per_mol": -224.7, "centre": "Hf6", "centre's_charge": 1.74, "centre's_neighbours": [{"atoms": "Hf6–O5", "group": "OH₂(Hf), which leaves", "length_ang": 3.859, "bond_order": 0, "charge": -0.73, "hydrogen_bonds_accepted": 0}, {"atoms": "Hf6–O7", "group": "OH", "length_ang": 2.023, "bond_order": 0.78, "charge": -0.82, "hydrogen_bonds_accepted": 1}, {"atoms": "Hf6–O8", "group": "OH₂", "length_ang": 2.316, "bond_order": 0.31, "charge": -0.69, "hydrogen_bonds_accepted": 0}, {"atoms": "Hf6–O9", "group": "OH", "length_ang": 2.002, "bond_order": 0.87, "charge": -0.85, "hydrogen_bonds_accepted": 0}, {"atoms": "Hf6–O14", "group": "O(P)", "length_ang": 2.126, "bond_order": 0.52, "charge": -0.95, "hydrogen_bonds_accepted": 1}, {"atoms": "Hf6–O15", "group": "OH", "length_ang": 2.04, "bond_order": 0.73, "charge": -0.82, "hydrogen_bonds_accepted": 1}, {"atoms": "Hf6–O16", "group": "OH₂", "length_ang": 2.268, "bond_order": 0.36, "charge": -0.72, "hydrogen_bonds_accepted": 0}]}], "barrier": {"at_25_C_kJ_per_mol": {"ωB97M-V": 51.4, "PBE0-D3(BJ)": 47.2, "r²SCAN-D4": 48.0, "LC-ωPBE-D3(BJ)": 52.6, "ωB97M-V in C-PCM": 59.6}, "range_over_the_methods_kJ_per_mol": 12.4, "that_range_as_percent_of_ωB97M-V's_barrier": 24, "by_ωB97M-V_it_runs": "from intermediate 1 to saddle 3", "its_parts_by_ωB97M-V_kJ_per_mol": {"energy_in_a_vacuum": 61.7, "the_continuum": -3.4, "zero_point_energy": -3.5, "thermal_enthalpy": 1.1, "minus_T_times_entropy": -4.5}, "the_same_rise_by_the_structures'_B3LYP-D4_kJ_per_mol": 41.9}, "rates": [{"celsius": 25, "barrier_by_ωB97M-V_kJ_per_mol": 51.4, "log10_of_the_rate_per_second_with_1_mol_per_L_of_etchant": {"ωB97M-V": 3.8, "PBE0-D3(BJ)": 4.5, "r²SCAN-D4": 4.4, "LC-ωPBE-D3(BJ)": 3.6, "ωB97M-V in C-PCM": 2.4}}, {"celsius": 80, "barrier_by_ωB97M-V_kJ_per_mol": 51.0, "log10_of_the_rate_per_second_with_1_mol_per_L_of_etchant": {"ωB97M-V": 5.3, "PBE0-D3(BJ)": 6.0, "r²SCAN-D4": 5.8, "LC-ωPBE-D3(BJ)": 5.2, "ωB97M-V in C-PCM": 4.1}}, {"celsius": 160, "barrier_by_ωB97M-V_kJ_per_mol": 50.4, "log10_of_the_rate_per_second_with_1_mol_per_L_of_etchant": {"ωB97M-V": 6.9, "PBE0-D3(BJ)": 7.3, "r²SCAN-D4": 7.3, "LC-ωPBE-D3(BJ)": 6.7, "ωB97M-V in C-PCM": 5.8}}], "other_minima": [{"point": "intermediate 3", "what": "an intermediate with the bond whole, and a new group other than water on the metal", "molecules": "Hf₂H₁₅PO₁₄ + H₂O", "free_energy_at_25_C_kJ_per_mol": {"ωB97M-V": -154.6, "PBE0-D3(BJ)": -126.5, "r²SCAN-D4": -144.2, "LC-ωPBE-D3(BJ)": -151.7, "ωB97M-V in C-PCM": -183.7}, "energy_without_thermal_terms_by_ωB97M-V_kJ_per_mol": -240.4, "centre": "Hf6", "centre's_charge": 1.69, "centre's_neighbours": [{"atoms": "Hf6–O5", "group": "O(Hf), which leaves", "length_ang": 1.983, "bond_order": 0.87, "charge": -0.81, "hydrogen_bonds_accepted": 0}, {"atoms": "Hf6–O1", "group": "OH", "length_ang": 2.046, "bond_order": 0.74, "charge": -0.84, "hydrogen_bonds_accepted": 1, "angle_from_the_leaving_atom": 96}, {"atoms": "Hf6–O7", "group": "OH", "length_ang": 2.023, "bond_order": 0.81, "charge": -0.88, "hydrogen_bonds_accepted": 0, "angle_from_the_leaving_atom": 100}, {"atoms": "Hf6–O8", "group": "OH₂", "length_ang": 2.318, "bond_order": 0.32, "charge": -0.71, "hydrogen_bonds_accepted": 0, "angle_from_the_leaving_atom": 90}, {"atoms": "Hf6–O9", "group": "OH₂", "length_ang": 2.342, "bond_order": 0.29, "charge": -0.7, "hydrogen_bonds_accepted": 0, "angle_from_the_leaving_atom": 173}, {"atoms": "Hf6–O10", "group": "O(P)", "length_ang": 2.088, "bond_order": 0.59, "charge": -0.98, "hydrogen_bonds_accepted": 0, "angle_from_the_leaving_atom": 98}]}], "ways_into_side_wells": [{"from": "intermediate 1", "to": "intermediate 3", "point": "saddle 4", "what": "Between the two ends of its descents, H33 moves from O5 to O13.", "unstable_mode_per_cm": "893i", "that_mode_mostly_changes": ["O5–H33", "O13–H33"], "free_energy_at_25_C_kJ_per_mol": {"ωB97M-V": -145.2, "PBE0-D3(BJ)": -120.7, "r²SCAN-D4": -141.7, "LC-ωPBE-D3(BJ)": -146.1, "ωB97M-V in C-PCM": -181.0}, "energy_without_thermal_terms_by_ωB97M-V_kJ_per_mol": -222.9, "centre": "Hf6", "centre's_charge": 1.72, "centre's_neighbours": [{"atoms": "Hf6–O5", "group": "O(Hf), which leaves", "length_ang": 2.118, "bond_order": 0.56, "charge": -0.84, "hydrogen_bonds_accepted": 1}, {"atoms": "Hf6–O7", "group": "OH₂", "length_ang": 2.223, "bond_order": 0.4, "charge": -0.71, "hydrogen_bonds_accepted": 0, "angle_from_the_leaving_atom": 84}, {"atoms": "Hf6–O9", "group": "OH", "length_ang": 2.01, "bond_order": 0.86, "charge": -0.86, "hydrogen_bonds_accepted": 0, "angle_from_the_leaving_atom": 167}, {"atoms": "Hf6–O14", "group": "O(P)", "length_ang": 2.099, "bond_order": 0.59, "charge": -0.95, "hydrogen_bonds_accepted": 0, "angle_from_the_leaving_atom": 86}, {"atoms": "Hf6–O15", "group": "OH", "length_ang": 2.008, "bond_order": 0.85, "charge": -0.87, "hydrogen_bonds_accepted": 0, "angle_from_the_leaving_atom": 97}, {"atoms": "Hf6–O16", "group": "OH₂", "length_ang": 2.301, "bond_order": 0.32, "charge": -0.73, "hydrogen_bonds_accepted": 0, "angle_from_the_leaving_atom": 84}], "other_changing_bonds": [{"atoms": "O5–H33", "length_ang": 1.257, "bond_order": 0.36}, {"atoms": "O13–H33", "length_ang": 1.176, "bond_order": 0.45}]}], "net_reaction": {"about": "That bond's reaction with the neutral reagent, between separate molecules in the continuum with no explicit water, each at 1 mol/L but for water, which is pure. Against eight measured equilibria, ωB97M-V's net reactions are 28 kJ/mol (109%) too favourable for the four in which HF replaces a borate's OH, and 6 (47%) off on average for the rest.", "smiles": "O=P(O)(O)O + [OH][Hf]([OH])([OH])[O][Hf]([OH])([OH])[OH] >> O=P(O)(O)[O][Hf]([OH])([OH])[OH] + [OH][Hf]([OH])([OH])[OH]", "free_energy_at_25_C_kJ_per_mol": {"ωB97M-V": -20.6, "PBE0-D3(BJ)": -20.7, "r²SCAN-D4": -17.9, "LC-ωPBE-D3(BJ)": -24.4, "CCSD(T)": -14.8, "ωB97M-V in C-PCM": -9.7}, "energy_without_thermal_terms_by_ωB97M-V_kJ_per_mol": -15.7}, "other_saddles_or_held_points": {"about": "These are the structures' own B3LYP-D4 energies, with no thermal terms, above the reactants' complex. None is on the paths above.", "list": [{"between": ["intermediate 3", "an intermediate with the bond whole, and a new group other than water on the metal"], "is_a_saddle": true, "energy_kJ_per_mol": 29.9, "changing_bonds_ang": ["O–H 1.16", "O–H 1.62", "O–H 1.26"]}, {"between": ["the products' complex", "intermediate 1"], "is_a_saddle": true, "energy_kJ_per_mol": 44.1, "changing_bonds_ang": ["O–Hf 3.02"]}, {"between": ["the reactants' complex", "intermediate 3"], "is_a_saddle": true, "energy_kJ_per_mol": 46.8, "changing_bonds_ang": ["Hf–O 2.87"]}, {"between": ["the reactants' complex", "an intermediate with the bond whole, and a new group other than water on the metal"], "is_a_saddle": false, "energy_kJ_per_mol": 49.8, "changing_bonds_ang": ["Hf–O 3.79"]}]}, "starts_in_the_search": 9396, "series": ["M(OH)₃–OM(OH)₃, in which what changes is the element M", "Hf(OH)₃ bound to a metal through O, in which what changes is the group that leaves", "Hf(OH)₃–OHf(OH)₃ with each etchant"], "structures_ang": {"the separate cluster": ["O -1.800 1.002 2.934", "Hf -0.548 -0.175 1.911", "O -1.511 -1.560 0.855", "O 0.728 -0.978 3.224", "O 0.408 0.819 0.498", "Hf 0.603 0.547 -1.441", "O 2.437 0.015 -1.981", "O -0.698 -0.933 -1.832", "O 0.066 2.229 -2.377", "H -2.575 1.449 2.565", "H -1.360 -1.530 -0.115", "H 1.362 -1.684 3.034", "H 3.184 -0.222 -1.414", "H -0.691 -1.492 -2.621", "H 0.396 2.512 -3.241"], "the reactants' complex": ["O -0.402 -2.525 1.030", "Hf 0.962 -0.900 1.878", "O 2.377 -1.520 0.506", "O -0.892 -0.251 3.010", "O -0.054 0.263 0.386", "Hf -1.997 0.414 -0.494", "O -0.987 -0.253 -2.431", "O 2.067 0.660 2.489", "O -3.600 1.080 -1.462", "O 1.555 1.968 -0.948", "P 2.321 1.123 -1.950", "O 3.317 2.046 -2.804", "O 3.322 0.164 -1.187", "O 1.478 0.385 -2.952", "O -1.033 2.349 -1.178", "O -2.438 -1.575 -0.310", "O 1.302 -2.144 3.406", "O -2.588 0.891 1.410", "H -1.220 -2.237 0.510", "H 2.256 -2.364 0.048", "H -1.311 -0.879 3.618", "H 0.797 -2.695 4.015", "H 2.241 1.448 1.955", "H -0.029 2.345 -1.206", "H -0.685 -3.216 1.648", "H 3.896 2.613 -2.266", "H -1.350 2.745 -2.004", "H -0.027 0.008 -2.623", "H -1.059 -1.197 -2.640", "H -1.627 0.192 2.468", "H 2.912 -0.498 -0.512", "H -2.652 -2.132 -1.072", "H -3.942 1.818 -1.978", "H -3.518 0.994 1.654", "H 0.610 0.880 -0.012"], "saddle 1": ["O 3.325 2.086 0.085", "Hf 2.463 0.420 -0.629", "O 4.115 -0.438 -1.336", "O 2.799 -0.742 1.284", "O 0.575 0.794 0.386", "Hf -0.933 -0.281 1.403", "O -2.173 -1.913 2.412", "O 1.683 1.210 -2.355", "O -1.107 -1.349 -0.416", "O -1.795 0.151 -2.443", "P -1.893 1.704 -2.072", "O -0.599 2.369 -2.724", "O -3.092 2.309 -2.728", "O -1.806 1.819 -0.553", "O 0.518 -1.315 2.356", "O -3.137 0.168 0.909", "O 1.371 -1.512 -1.247", "O -1.247 1.143 2.783", "H 0.287 1.907 -2.530", "H 4.435 -1.322 -1.553", "H 1.962 -1.028 1.777", "H -1.755 -2.764 2.623", "H 1.854 0.764 -3.197", "H -1.682 -2.127 -0.442", "H -1.520 -0.438 -1.665", "H -3.071 -2.110 2.097", "H 0.474 -1.683 3.249", "H 0.065 1.505 -0.056", "H 3.380 -1.516 1.225", "H 0.404 -1.556 -0.960", "H -2.941 0.927 0.283", "H -3.658 0.536 1.641", "H 2.872 2.837 0.493", "H -1.956 1.792 2.875", "H 1.781 -2.347 -0.976"], "intermediate 1": ["O 4.011 0.607 0.255", "Hf 2.047 0.575 -0.099", "O 1.829 2.399 -1.026", "O 1.707 -1.547 0.682", "O -0.054 0.816 0.247", "Hf -1.779 0.706 -1.061", "O -0.547 -0.937 -2.077", "O -2.781 2.112 -0.047", "O -3.028 0.639 -2.623", "O -0.598 -2.625 0.003", "P -1.813 -2.146 0.791", "O -2.955 -3.287 0.725", "O -1.590 -1.905 2.258", "O -2.427 -0.907 0.070", "O -0.467 0.382 2.948", "O 2.054 -0.404 -1.888", "O 1.980 1.024 2.138", "O -0.468 2.102 -2.197", "H 4.556 0.871 1.006", "H 2.566 2.773 -1.531", "H 0.830 -1.981 0.429", "H -0.551 -1.704 -1.440", "H -2.649 2.378 0.873", "H -2.982 0.257 -3.509", "H 2.725 0.733 2.685", "H 0.462 2.298 -1.834", "H 1.141 0.783 2.617", "H -0.343 0.766 1.185", "H -0.412 2.039 -3.163", "H 0.425 -0.718 -2.158", "H 2.476 -1.271 -1.974", "H 1.794 -1.659 1.641", "H -0.913 -0.495 2.758", "H -1.075 0.901 3.494", "H -3.171 -3.574 -0.178"], "saddle 2": ["O 0.540 -1.829 0.630", "Hf -1.270 -1.060 1.575", "O -2.458 -1.763 0.068", "O -1.402 -2.590 2.847", "O -0.816 0.672 0.098", "Hf -0.283 0.538 -2.199", "O -2.251 -0.541 -2.193", "O 0.160 0.474 -4.158", "O -1.384 2.224 -2.334", "O 3.478 0.998 0.105", "P 2.229 1.764 -0.195", "O 1.172 1.748 0.941", "O 2.553 3.327 -0.353", "O 1.520 1.311 -1.491", "O 0.367 -1.417 -1.880", "O 3.062 -1.379 1.334", "O 0.422 -0.080 2.819", "O -2.529 0.215 2.460", "H 1.480 -1.671 0.936", "H -2.825 -2.659 0.061", "H -1.902 -2.660 3.671", "H -2.394 -1.069 -1.330", "H 0.528 -1.710 -0.389", "H 0.918 0.599 2.300", "H -2.255 2.515 -2.040", "H 0.128 0.362 3.632", "H 3.342 3.515 -0.889", "H -3.033 0.021 -2.309", "H 0.163 1.278 0.556", "H 3.273 -0.522 0.879", "H -0.099 1.171 -4.775", "H -0.114 -2.169 -2.252", "H -2.423 1.117 2.786", "H -1.552 1.303 0.156", "H 3.654 -2.033 0.933"], "intermediate 2": ["O 0.118 -2.360 2.814", "Hf 1.340 -1.755 1.369", "O 1.836 0.140 2.478", "O 0.624 -2.819 -0.187", "O -0.647 -0.141 0.881", "Hf -0.595 2.064 -0.083", "O -2.535 1.334 -1.022", "O 1.290 1.992 0.788", "O -0.502 3.893 -0.869", "O -1.603 -0.568 -2.654", "P -0.158 -0.112 -2.735", "O 0.907 -1.147 -2.436", "O 0.020 0.402 -4.256", "O 0.055 1.133 -1.831", "O -1.723 2.510 1.515", "O -2.028 -1.966 -0.355", "O 2.987 -2.766 1.816", "O 2.200 -0.421 -0.231", "H -0.783 -2.118 3.062", "H 1.631 0.979 1.937", "H 0.683 -2.441 -1.092", "H -3.263 1.059 -0.443", "H 1.420 0.244 3.349", "H 2.038 0.541 -0.077", "H -0.839 4.697 -0.450", "H 3.337 -2.981 2.692", "H 0.935 0.641 -4.481", "H -2.373 0.592 -1.675", "H -1.034 -0.023 1.765", "H -1.223 -2.528 -0.287", "H -1.961 -1.571 -1.259", "H -2.521 2.130 1.902", "H 1.800 -0.635 -1.128", "H -1.280 -0.783 0.405", "H 1.847 2.784 0.778"], "saddle 3": ["O 0.322 -2.593 2.826", "Hf 1.479 -1.372 1.721", "O 1.786 0.146 2.990", "O 0.853 -2.523 -0.125", "O -0.474 -0.287 1.100", "Hf -0.589 2.366 -0.247", "O -2.453 1.263 -0.947", "O 1.312 2.428 0.476", "O -0.942 4.170 -0.967", "O -1.366 -0.625 -2.488", "P 0.030 -0.051 -2.630", "O 1.181 -0.935 -2.191", "O 0.191 0.270 -4.200", "O 0.109 1.323 -1.902", "O -1.458 2.275 1.575", "O -1.837 -2.118 -0.302", "O 3.191 -2.373 1.954", "O 2.309 -0.004 0.118", "H -0.623 -2.480 2.997", "H 1.566 1.077 2.854", "H 0.984 -2.014 -0.982", "H -3.060 0.918 -0.273", "H -0.113 -2.714 -0.118", "H 2.015 0.946 0.263", "H -1.247 4.948 -0.479", "H 3.396 -3.300 1.774", "H 1.081 0.569 -4.449", "H -2.220 0.502 -1.555", "H -0.922 0.355 1.687", "H -1.764 -1.657 -1.179", "H -2.725 -2.502 -0.253", "H -2.409 2.241 1.748", "H 2.018 -0.236 -0.801", "H -1.164 -0.872 0.692", "H 1.545 2.858 1.311"], "the products' complex": ["O -0.152 -0.941 -4.331", "Hf -1.204 -1.041 -2.618", "O -1.154 1.185 -2.248", "O -3.032 -0.645 -3.359", "O -1.787 -1.092 -0.466", "Hf 0.267 1.612 1.368", "O -1.660 1.053 1.109", "O 2.557 1.870 1.597", "O 0.062 3.412 2.218", "O -0.309 -2.607 1.098", "P 0.816 -1.802 1.705", "O 0.826 -1.647 3.207", "O 2.224 -2.515 1.347", "O 0.880 -0.393 1.018", "O 0.500 2.231 -0.562", "O 0.388 0.874 3.509", "O -1.251 -3.041 -2.475", "O 0.857 -0.843 -1.639", "H 0.797 -1.077 -4.453", "H -1.999 1.647 -2.136", "H -3.712 -1.313 -3.523", "H -2.440 1.599 1.279", "H 2.892 2.558 2.195", "H 1.533 -0.316 -2.091", "H 0.109 3.681 3.145", "H -1.588 -3.554 -1.728", "H 2.286 -2.802 0.421", "H 1.313 2.592 -0.941", "H -1.267 -1.731 0.114", "H 0.973 1.333 4.131", "H 0.599 -0.118 3.551", "H -0.492 1.610 -1.602", "H 0.902 -0.608 -0.673", "H -1.819 -0.245 0.066", "H 3.086 1.074 1.769"], "intermediate 3": ["O 2.819 0.263 0.380", "Hf -1.449 1.195 0.728", "O -2.171 3.041 0.431", "O -0.879 -0.608 1.893", "O 0.109 1.209 -0.462", "Hf 1.583 0.139 -1.245", "O 2.437 1.534 -2.435", "O 0.284 -0.307 -3.113", "O 3.128 -1.274 -2.294", "O 0.835 -1.753 -0.775", "P -0.412 -2.690 -0.823", "O -1.024 -2.782 0.568", "O -0.107 -3.992 -1.504", "O -1.470 -1.901 -1.776", "O -3.142 1.072 2.340", "O 1.595 0.190 2.725", "O -2.626 0.053 -0.493", "O -0.255 2.073 2.477", "H 3.765 0.066 0.345", "H -0.484 -0.872 -2.844", "H 0.026 -0.558 2.284", "H 2.704 1.472 -3.361", "H -0.077 0.458 -3.587", "H 3.560 -0.992 -3.116", "H 2.875 -2.203 -2.421", "H -1.956 -1.160 -1.282", "H -0.940 -1.496 1.376", "H -2.754 3.580 0.981", "H -3.997 1.489 2.150", "H 2.152 0.194 1.890", "H 2.180 -0.039 3.462", "H -3.342 0.204 2.726", "H 0.550 1.527 2.697", "H -3.555 -0.120 -0.286", "H 0.039 2.990 2.363"], "saddle 4": ["O 2.004 -0.303 -0.593", "Hf 0.683 1.207 -1.207", "O -0.309 2.470 -2.420", "O 1.434 2.628 0.083", "O -0.751 0.581 0.074", "Hf -0.851 0.203 2.156", "O 0.374 2.050 2.330", "O 0.096 -0.360 -2.761", "O -0.505 -0.216 4.091", "O -3.607 -2.878 0.518", "P -2.131 -2.289 0.290", "O -1.289 -3.443 -0.154", "O -2.255 -1.137 -0.742", "O -1.673 -1.655 1.625", "O -2.595 1.141 2.485", "O 1.203 -0.782 1.824", "O 0.868 -2.622 -1.642", "O 2.444 1.618 -2.674", "H 2.949 -0.316 -0.794", "H -0.290 2.631 -3.372", "H 1.424 3.568 -0.146", "H 0.849 2.361 1.475", "H 0.125 -2.946 -1.074", "H 0.249 -0.547 4.594", "H -4.258 -2.218 0.813", "H 1.005 2.110 3.063", "H -3.180 1.479 1.794", "H 1.356 -1.965 -1.095", "H 3.353 1.422 -2.395", "H -0.812 -0.329 -3.100", "H 1.285 -1.717 2.061", "H 1.596 -0.669 0.897", "H -1.543 -0.257 -0.427", "H 2.475 2.482 -3.117", "H 0.274 -1.302 -2.461"]}, "run_times": ["search by a learned potential (OrbMol-v2) plus a model of solvation (35 atoms): 1,233 s on 32 vCPUs (AMD EPYC).", "convergence of saddles, with the descents to their ends, by B3LYP-D4 in C-PCM water, in PySCF, 14 runs (35 atoms): 957 to 4,633 s each on 16 vCPUs (AMD EPYC, Intel Xeon).", "relaxation of the lowest candidates by B3LYP-D4 in C-PCM water, in PySCF, 12 runs (35 atoms): 406 to 1,916 s each on 16 vCPUs (AMD EPYC, Intel Xeon).", "search by a learned potential (OrbMol-v2) plus a model of solvation, 6 runs (14 to 35 atoms): 138 to 3,426 s each on 16 vCPUs (AMD EPYC, Intel Xeon).", "vibrations by B3LYP-D4 in C-PCM water, in PySCF, 24 runs (35 atoms): 1,191 to 3,410 s each on 32 vCPUs (AMD EPYC, Intel Xeon).", "def2-TZVPD single points in PySCF, in four functionals in SMD water, and in ωB97M-V also in C-PCM and a vacuum, 21 runs (35 atoms): 785 to 1,514 s each on 16 vCPUs (AMD EPYC, Intel Xeon).", "relaxation of the lowest candidates by B3LYP-D4 in C-PCM water, in PySCF, 4 runs (14 to 20 atoms): 146 to 427 s each on 8 vCPUs (AMD EPYC, Intel Xeon).", "vibrations by B3LYP-D4 in C-PCM water, in PySCF, 4 runs (14 to 20 atoms): 200 to 352 s each on 16 vCPUs (AMD EPYC, Intel Xeon).", "def2-TZVPD single points in PySCF, in four functionals in SMD water, and in ωB97M-V also in C-PCM and a vacuum, 6 runs (8 to 20 atoms): 140 to 464 s each on 4 vCPUs (AMD EPYC, Intel Xeon).", "search by a learned potential (OrbMol-v2) plus a model of solvation, 2 runs (8 to 9 atoms): 161 to 290 s each on 4 vCPUs (AMD EPYC).", "relaxation of the lowest candidates by B3LYP-D4 in C-PCM water, in PySCF, 2 runs (8 to 9 atoms): 66 to 189 s each on 4 vCPUs (AMD EPYC).", "vibrations by B3LYP-D4 in C-PCM water, in PySCF, 2 runs (8 to 9 atoms): 79 to 174 s each on 4 vCPUs (AMD EPYC)."]}